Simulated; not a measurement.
{"material": "amorphous SiO₂/largely crystalline HfO₂ with an oxide layer of 75% Ra and 25% Ta", "family": "dipole layers between amorphous silica and largely crystalline hafnia", "design": {"dopant": "Ra", "codopant": "Ta", "share": 25}, "added_cations_1e14_per_cm2": {"Ra": 5.44, "Ta": 1.81}, "method": "Learned potentials made this structure. NEP89 quenched the two films, and PET-MAD relaxed them, and then, with every mass set to 25 u, melted the middle of the stack at 5000 K, held it at 3200 K for 4.5 ps, cooled it to 1400 K in 9 ps and then to 100 K, and relaxed it. r²SCAN at 500 eV (PAW, Γ point, dipole correction) then relaxed it for up to 12 steps, towards 0.12 eV/Å. Atoms tagged 0 stayed where the potentials put them, and those tagged 2 moved as one body. The undoped stacks' and crystalline oxides' values were calculated beforehand in the DFT code, with the same PAW files. A threshold shift is the vacuum step of a blank, which is the same stack with a layer of HfO₂, less this stack's.", "check_against_measurements": "This method missed its check: for six elements, differences between mean shifts were 0.32 V off, where 0.25 was allowed and predicting no change gives 0.44. That supports a large change's direction, and not its size. The other quantities are unchecked. No measured shift was compared for Ra.", "limits": "There is no silicon channel, gate metal or fixed charge, and the layer was put at the interface by hand. The potentials have no explicit long-range electrostatics. PET-MAD's energies favour large dipoles more than r²SCAN's do, so it probably exaggerates differences between layers. The slab's free faces can set its gap. The melt's height is fixed by an assumed volume for each oxide, which the added thickness mostly repeats.", "note": "This is one small glass. Its step scatters from glass to glass by 0.6 to 1.2 V, depending on the layer, so only the mean of many is a prediction. A state's shares are as the DFT code divides it among the atoms, and another division would give other shares.", "zero_of_the_shifts": "The blank only adds HfO₂ to HfO₂, which should shift nothing, yet its vacuum step lies 0.26 ± 0.05 V from that of the stack with no layer, for an unknown cause. So the zero of these shifts is unsure by about that much, and those from the blank were mostly more negative than the measured ones.", "threshold_shift_of_all_cells_V": {"mean": -0.951, "standard_error": 0.089, "cells": 128, "mean_from_the_stack_with_no_layer": -0.686}, "r2SCAN": {"vacuum_step_hafnia_less_silica_eV": -2.755, "slab_gap_eV": 1.501, "highest_filled_state_shares": {"O": 0.92, "Si": 0.08, "Hf": 0.0, "Ra": 0.0, "Ta": 0.0}, "lowest_empty_state_shares": {"O": 0.46, "Si": 0.0, "Hf": 0.47, "Ra": 0.05, "Ta": 0.02}, "threshold_shift_V": 1.488, "largest_force_left_eV_per_angstrom": 0.345, "dopants": {"Ra": {"effective_coordination_number": 5.86, "oxygen_bond_angstrom": 2.806, "share_of_its_oxygens_on_Si": 0.33, "share_of_its_oxygens_on_Hf": 0.61}, "Ta": {"effective_coordination_number": 4.8, "oxygen_bond_angstrom": 1.917, "share_of_its_oxygens_on_Si": 0.5, "share_of_its_oxygens_on_Hf": 0.3}}, "Si_O_Si_bridges": 44, "oxygens_on_one_Si": 8, "O_O_bonds": 0}, "structure_from_the_learned_potentials": {"cell_angstrom": [10.5, 10.5, 30.0], "elements": "O O Si O O O O O O Si Si O Si Si Si O O O Si O O O Si O O O Si Si O O Si O O O Si O Si O O Si O O O O O Si O Si O Si Si O O Si Si Si O O O O O Si O O O O Si Si O O O O Hf O O Hf Hf O O Hf O O O Hf O O O O O O O O O Hf O O O Hf Hf O O Hf O Hf O O Hf O Hf O Hf O O O Hf O Hf Hf O O O O O Hf Hf O Hf Hf Hf Hf O O O O O O Hf O O O O Hf O O O O O Ra Ra Ra O O O O O O Ta Ra Ta O Ra O Ra", "tags": "0111101110000010111110111110000101101110001000100110001101101110110101012112212111112221121122221122211112222121211112222211211211111122112222221111111111111111111", "positions_angstrom": [[4.499, 5.243, 7.97], [4.856, 0.86, 13.707], [4.217, 3.602, 11.907], [3.66, 7.7, 17.211], [5.494, 8.388, 10.888], [5.368, 9.921, 7.8], [4.455, 4.548, 13.214], [0.179, 2.742, 11.797], [9.064, 8.332, 8.702], [0.792, 3.009, 8.621], [7.914, 2.068, 6.346], [8.447, 5.785, 8.48], [2.76, 0.124, 5.606], [0.438, 2.083, 5.836], [9.04, 6.932, 9.459], [2.792, 8.955, 5.193], [6.855, 4.936, 14.376], [10.295, 9.97, 6.937], [10.273, 9.42, 8.364], [8.015, 7.241, 10.751], [1.865, 2.586, 9.759], [0.823, 3.657, 5.451], [3.852, 8.677, 10.858], [6.062, 1.093, 9.824], [9.663, 10.412, 12.405], [8.062, 2.283, 10.841], [4.375, 9.868, 13.714], [3.788, 9.513, 7.994], [1.086, 4.467, 7.902], [6.609, 2.054, 5.341], [2.963, 7.455, 6.024], [5.889, 6.171, 9.794], [4.731, 3.863, 5.716], [6.264, 3.703, 9.351], [5.107, 4.86, 9.377], [4.02, 1.155, 5.188], [1.219, 7.695, 10.196], [10.124, 10.467, 9.722], [5.724, 8.906, 14.091], [8.201, 5.135, 7.023], [9.337, 1.757, 5.593], [6.716, 5.608, 6.454], [3.432, 9.241, 14.91], [8.079, 3.522, 7.051], [2.84, 0.066, 7.225], [6.01, 0.874, 8.216], [4.043, 4.45, 10.536], [5.057, 2.26, 5.874], [9.622, 5.495, 6.253], [9.406, 3.237, 10.908], [6.527, 2.54, 10.407], [3.342, 8.028, 7.501], [1.396, 0.926, 5.146], [5.08, 5.308, 6.441], [1.636, 2.173, 11.303], [6.432, 7.063, 10.966], [7.493, 1.018, 7.537], [1.541, 0.585, 11.511], [9.714, 4.516, 14.761], [1.676, 6.366, 6.04], [1.133, 8.559, 8.854], [5.563, 5.659, 13.684], [9.886, 3.326, 9.4], [4.261, 6.503, 5.643], [3.608, 9.669, 9.622], [6.17, 6.423, 12.425], [0.707, 5.04, 6.39], [0.181, 10.181, 11.208], [0.707, 1.94, 7.418], [0.042, 6.544, 10.069], [5.08, 1.998, 7.487], [5.625, 2.787, 11.734], [9.108, 4.77, 23.315], [9.136, 0.005, 21.12], [7.506, 5.062, 19.023], [3.856, 2.183, 24.421], [7.356, 2.184, 24.423], [2.445, 1.928, 20.178], [5.605, 6.132, 24.796], [5.905, 9.023, 18.491], [7.448, 10.19, 19.1], [10.046, 1.004, 15.645], [9.298, 2.65, 17.743], [0.453, 1.432, 17.238], [0.352, 8.906, 23.039], [9.109, 3.328, 24.845], [3.856, 8.905, 23.036], [6.197, 7.582, 19.87], [5.846, 3.377, 17.4], [3.86, 6.184, 22.837], [7.996, 2.325, 13.775], [5.491, 9.893, 16.707], [7.35, 8.904, 23.038], [9.101, 10.018, 23.322], [7.354, 6.186, 22.837], [9.102, 0.884, 24.795], [1.865, 5.121, 21.061], [0.198, 6.326, 20.644], [5.604, 10.022, 23.325], [7.36, 3.655, 23.029], [2.105, 3.325, 24.838], [0.598, 0.967, 20.778], [7.611, 2.691, 20.141], [5.751, 3.693, 19.31], [9.126, 5.044, 21.168], [0.356, 6.186, 22.836], [5.609, 4.772, 23.314], [5.605, 0.887, 24.802], [0.353, 7.429, 24.425], [0.88, 7.928, 19.403], [3.854, 7.43, 24.425], [3.795, 4.414, 19.041], [9.1, 8.574, 24.85], [5.747, 4.968, 21.089], [1.86, 8.523, 17.596], [0.21, 5.133, 18.998], [9.11, 3.749, 19.336], [0.354, 2.182, 24.419], [2.104, 6.13, 24.792], [3.858, 3.654, 23.027], [2.104, 0.883, 24.792], [0.352, 0.935, 22.836], [0.909, 7.589, 16.265], [7.193, 0.87, 20.748], [7.351, 7.429, 24.426], [2.082, 10.115, 21.221], [1.924, 3.739, 19.45], [2.104, 10.017, 23.32], [9.362, 9.156, 19.272], [7.339, 6.211, 20.711], [8.983, 7.524, 20.442], [0.125, 2.822, 20.295], [5.305, 1.825, 19.982], [1.675, 3.049, 17.555], [3.862, 0.935, 22.838], [2.104, 8.573, 24.848], [3.879, 0.507, 20.606], [5.651, 10.14, 21.267], [7.352, 0.935, 22.839], [0.356, 3.655, 23.025], [5.601, 8.576, 24.854], [2.108, 4.769, 23.314], [9.105, 6.132, 24.794], [5.607, 3.33, 24.84], [2.802, 7.41, 10.621], [0.722, 8.647, 11.439], [8.832, 4.486, 11.792], [7.21, 10.433, 12.296], [3.707, 4.298, 16.258], [3.722, 7.026, 20.424], [0.084, 0.272, 18.964], [6.296, 7.539, 17.047], [4.084, 9.596, 19.203], [9.06, 8.732, 17.485], [3.651, 9.339, 12.32], [4.82, 6.464, 14.845], [4.981, 8.24, 15.833], [9.028, 6.315, 16.692], [8.408, 4.068, 13.631], [2.867, 2.77, 12.181], [0.784, 9.589, 14.418], [1.732, 10.351, 16.956], [7.374, 1.429, 16.216]]}, "structure_after_r2SCAN": {"cell_angstrom": [10.5, 10.5, 30.0], "elements": "O O Si O O O O O O Si Si O Si Si Si O O O Si O O O Si O O O Si Si O O Si O O O Si O Si O O Si O O O O O Si O Si O Si Si O O Si Si Si O O O O O Si O O O O Si Si O O O O Hf O O Hf Hf O O Hf O O O Hf O O O O O O O O O Hf O O O Hf Hf O O Hf O Hf O O Hf O Hf O Hf O O O Hf O Hf Hf O O O O O Hf Hf O Hf Hf Hf Hf O O O O O O Hf O O O O Hf O O O O O Ra Ra Ra O O O O O O Ta Ra Ta O Ra O Ra", "tags": "0111101110000010111110111110000101101110001000100110001101101110110101012112212111112221121122221122211112222121211112222211211211111122112222221111111111111111111", "positions_angstrom": [[4.499, 5.243, 7.97], [4.862, 0.764, 14.1], [4.175, 3.508, 11.884], [2.822, 7.461, 16.998], [5.457, 8.393, 11.001], [5.368, 9.921, 7.8], [4.327, 4.459, 13.188], [0.195, 2.721, 11.82], [9.016, 8.317, 8.8], [0.792, 3.009, 8.621], [7.914, 2.068, 6.346], [8.447, 5.785, 8.48], [2.76, 0.124, 5.606], [0.438, 2.083, 5.836], [8.993, 6.904, 9.524], [2.792, 8.955, 5.193], [6.649, 4.891, 14.468], [10.269, 9.961, 7.042], [10.214, 9.427, 8.465], [7.932, 7.134, 10.814], [1.842, 2.5, 9.745], [0.823, 3.657, 5.451], [3.822, 8.75, 10.942], [6.052, 1.101, 9.819], [9.501, 10.43, 12.505], [8.06, 2.262, 10.861], [4.231, 9.825, 13.901], [3.788, 9.513, 7.994], [1.086, 4.467, 7.902], [6.609, 2.054, 5.341], [2.963, 7.455, 6.024], [5.736, 6.17, 9.897], [4.731, 3.863, 5.716], [6.271, 3.727, 9.381], [5.063, 4.834, 9.393], [4.02, 1.155, 5.188], [1.132, 7.726, 10.337], [9.999, 10.456, 9.818], [5.41, 8.717, 14.347], [8.201, 5.135, 7.023], [9.337, 1.757, 5.593], [6.716, 5.608, 6.454], [3.098, 9.244, 14.934], [8.079, 3.522, 7.051], [2.84, 0.066, 7.225], [6.01, 0.874, 8.216], [3.983, 4.334, 10.501], [5.057, 2.26, 5.874], [9.622, 5.495, 6.253], [9.406, 3.218, 10.96], [6.538, 2.538, 10.408], [3.342, 8.028, 7.501], [1.396, 0.926, 5.146], [5.08, 5.308, 6.441], [1.602, 2.069, 11.286], [6.343, 7.032, 11.063], [7.493, 1.018, 7.537], [1.426, 0.501, 11.55], [9.436, 4.444, 14.904], [1.676, 6.366, 6.04], [1.087, 8.6, 9.001], [5.355, 5.594, 13.748], [9.905, 3.342, 9.448], [4.261, 6.503, 5.643], [3.62, 9.657, 9.631], [6.038, 6.397, 12.528], [0.707, 5.04, 6.39], [0.017, 10.16, 11.316], [0.707, 1.94, 7.418], [-0.002, 6.529, 10.144], [5.08, 1.998, 7.487], [5.623, 2.739, 11.748], [8.7, 4.516, 23.644], [8.724, -0.317, 21.468], [7.116, 4.83, 19.332], [3.449, 1.929, 24.75], [6.949, 1.93, 24.752], [2.01, 1.572, 20.405], [5.198, 5.878, 25.124], [5.81, 8.578, 18.629], [7.052, 10.082, 19.446], [9.512, 0.644, 16.01], [8.803, 2.373, 18.064], [-0.045, 1.167, 17.55], [-0.055, 8.652, 23.368], [8.702, 3.074, 25.174], [3.448, 8.652, 23.365], [5.834, 7.349, 20.258], [5.42, 3.183, 17.724], [3.453, 5.93, 23.166], [7.814, 2.268, 13.935], [5.156, 9.525, 16.947], [6.943, 8.65, 23.366], [8.693, 9.764, 23.651], [6.947, 5.932, 23.166], [8.694, 0.63, 25.124], [1.447, 4.837, 21.384], [-0.213, 6.012, 20.96], [5.196, 9.768, 23.654], [6.953, 3.402, 23.358], [1.698, 3.071, 25.167], [0.194, 0.626, 21.054], [7.152, 2.5, 20.526], [5.31, 3.444, 19.627], [8.726, 4.75, 21.502], [-0.051, 5.932, 23.164], [5.201, 4.518, 23.643], [5.197, 0.633, 25.13], [-0.054, 7.175, 24.754], [0.328, 7.643, 19.696], [3.447, 7.176, 24.754], [3.358, 4.174, 19.352], [8.693, 8.32, 25.178], [5.341, 4.734, 21.419], [1.222, 8.346, 17.847], [-0.221, 4.821, 19.321], [8.68, 3.456, 19.653], [-0.053, 1.928, 24.748], [1.696, 5.876, 25.12], [3.451, 3.4, 23.356], [1.697, 0.629, 25.121], [-0.055, 0.681, 23.165], [-0.087, 7.687, 16.695], [6.712, 0.662, 21.061], [6.943, 7.176, 24.755], [1.704, 9.803, 21.532], [1.512, 3.422, 19.733], [1.696, 9.763, 23.649], [8.822, 8.821, 19.765], [6.94, 5.944, 21.037], [8.605, 7.29, 21.059], [-0.306, 2.472, 20.6], [4.866, 1.57, 20.296], [1.226, 2.79, 17.855], [3.455, 0.681, 23.167], [1.697, 8.319, 25.177], [3.498, 0.135, 20.789], [5.22, 9.911, 21.625], [6.944, 0.682, 23.168], [-0.051, 3.401, 23.354], [5.194, 8.323, 25.183], [1.701, 4.515, 23.643], [8.697, 5.878, 25.122], [5.2, 3.076, 25.169], [2.722, 7.51, 10.808], [0.517, 8.609, 11.575], [8.799, 4.416, 11.896], [6.992, 10.536, 12.418], [3.335, 4.259, 16.557], [3.342, 6.782, 20.715], [-0.384, -0.143, 19.237], [5.464, 7.037, 17.293], [3.86, 9.253, 19.443], [7.805, 8.032, 18.309], [3.701, 9.535, 12.359], [4.484, 6.32, 14.878], [4.414, 8.033, 15.979], [8.3, 5.925, 16.882], [8.208, 3.995, 13.701], [2.882, 2.593, 12.137], [0.416, 9.421, 14.569], [1.333, 10.175, 17.234], [6.783, 1.264, 16.311]]}, "run_times": ["melt and quench of 2 cells with the learned potential PET-MAD, 64 runs (163 atoms): 2,093 to 5,482 s each on 4 vCPUs (AMD EPYC, Intel Xeon).", "r²SCAN relaxation, 128 runs (163 atoms): 359 to 2,235 s each on 16 vCPUs (AMD EPYC, Intel Xeon).", "HSE06 single point, 4 runs (163 atoms): 521 to 1,198 s each on 16 vCPUs (AMD EPYC, Intel Xeon)."]}